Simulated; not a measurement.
{"formula": "NiPtCuGa", "space_group": "Pmmm", "property": "phonon-limited electrical resistivity", "method": {"name": "Harmonic phonons and their coupling to the electrons by linear response in PBEsol, with spin–orbit coupling, and then the Boltzmann equation, whose result our own script scales to the converged plasma energy", "program": "dft", "known_error": "In our tests on 16 heavy metals it gave 0.6 to 1.3 times the measured resistivities, and typically 0.85 times."}, "notes": ["Ni and Pt are ordered here on sites with like surroundings, over which a real sample may mix them at random. The resistivity is the ordered model's. Scattering by disorder is left out, and can far outweigh the phonons', so the disordered alloy's may be many times higher.", "The mesh of phonons stands for a supercell 11 Å wide. The electrons' smearing of 0.4 eV, with which the phonons were calculated, can hide a weak charge-density wave. For the sums over the Fermi surface, the phonons and their coupling were interpolated onto a much denser mesh.", "The resistivity that is given without an axis is the inverse of the conductivity's mean over directions, the mean free path is a mean too, and the plasma energy a root mean square.", "In our tests on 19 superconductors, which were without spin–orbit coupling, λ in PBEsol missed the value inferred from experiment by a factor of 1.4 on average.", "It's in PBEsol since we don't run r²SCAN's linear response with spin–orbit coupling."], "caution": "Some of these results are doubtful; see the notes after them.", "values": {"resistivity_300K_microohm_cm": 13, "resistivity_by_axis_300K_microohm_cm": {"a": 10, "b": 18, "c": 13}, "resistivity_rise_300K_percent_per_K": 0.35, "resistivity_77K_microohm_cm": 2.3, "resistivity_of_8nm_wire_along_best_of_three_axes_300K_microohm_cm": 26, "current_weighted_mean_free_path_300K_nm": 14, "drude_lifetime_300K_fs": 27, "electronic_thermal_conductivity_by_wiedemann_franz_300K_W_per_m_K": 56, "plasma_energy_eV": 3.7, "plasma_energy_by_axis_eV": {"a": 4.4, "b": 3.1, "c": 3.6}, "root_mean_square_fermi_speed_1e6_m_per_s": 0.48, "states_of_both_spins_at_fermi_level_per_eV_per_atom": 0.28, "electron_phonon_coupling_lambda": 0.15, "transport_electron_phonon_coupling": 0.16, "phonon_energy_below_which_half_of_the_transport_coupling_lies_meV": 14, "phonon_energy_below_which_half_of_the_resistivity_at_77K_lies_meV": 12}, "structure": {"cell": {"a": 3.561, "b": 3.777, "c": 3.785}, "sites": [["Ni", "1a", 0, 0, 0], ["Pt", "1g", 0, 0.5, 0.5], ["Cu", "1d", 0.5, 0, 0.5], ["Ga", "1f", 0.5, 0.5, 0]], "relaxed_in": "r²SCAN", "starting_structure": "a calculated one from the Alexandria database"}, "ground_state": {"method": "r²SCAN", "program": "dft", "energy_above_hull_meV_per_atom": 0, "magnetic_order": "none"}, "notes_on_the_results": {"notes": ["The values aren't for the structure given, but for the one to which it relaxes again in PBEsol without spin–orbit coupling, where its volume is 1.1% smaller.", "In μΩ cm, the resistivity is 1207 times the transport coupling, λ_tr, over the square of the plasma energy in eV, times 0.97 for how fully 300 K excites the phonons, and times 0.95 for the rest: the current favours the states that scatter least, and the bands change within kT of the Fermi level. The rise with temperature and the value at 77 K are by Ziman's formula, which at 77 K lay 10 to 80% above the full Boltzmann equation in our tests.", "The wire is a square one along a, the best of three directions at right angles, whose walls scatter every electron diffusely. Wires in other directions may differ: in our two tests on cubic metals, they gave up to 7% more in NiAl, and about twice as much in ReO₃.", "The mean free path isn't scaled to the converged plasma energy, and its convergence with the mesh for the Fermi surface wasn't checked. With an eighth of the points on the mesh for the Fermi surface, the resistivity comes out 3% lower, and changes by up to 4% along single directions, and the wire's differs by 1%. The full mesh's density of states is within 3% of the converged one. The phonons' own mesh wasn't refined. At q = (0, 0, 0.5), q = (0, 0.5, 0), q = (0, 0.5, 0.5), q = (0.5, 0, 0.5), q = (0.5, 0.5, 0) and q = (0.5, 0.5, 0.5) in the reciprocal axes of the cell that is given, where a distortion would double the primitive cell, the phonons are merely interpolated, so an instability there could be missed."]}, "run_times": {"this_property": ["PBEsol single point (4 atoms, 180 k-points): 5 s on 4 vCPUs (Intel Xeon).", "PBEsol relaxation (4 atoms, 686 k-points, 6 steps): 15 s on 4 vCPUs (Intel Xeon).", "PBEsol relaxation (4 atoms, 4,200 k-points, 5 steps): 17 s on 16 vCPUs (Intel Xeon).", "PBEsol+SOC DFPT electron–phonon coupling with its ground state, Boltzmann resistivity and Eliashberg equations (4 atoms, 972 k-points, 36-point q-mesh, 18,432-point fine k- and q-mesh): 42 min on 60 vCPUs (Intel Xeon).", "Together these used 42 vCPU-hours."]}}